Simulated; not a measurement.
{"formula": "ZrCoSn", "space_group": "F-43m", "property": "Bader charges", "method": {"name": "r²SCAN, with Bader's analysis of the density", "program": "our DFT code", "known_error": "In our tests on over 100 crystals, our DFT code's and VASP's mean charges of an element differed by 0.01 e in the median, and by about 0.3 e at most, in perchlorates, where our DFT code's match a calculation with all the electrons."}, "notes": ["A Bader charge is not an oxidation state: in a salt it's usually smaller, and in an alloy it also counts how the atoms share the space.", "Our own script averages the atoms' charges, and gives any maximum of the density on a bond between two like atoms of a non-metal or metalloid to those atoms.", "Electrons between the atoms, as in an electride, count as an atom's unless the density has a maximum there.", "The values leave out spin–orbit coupling.", "The remaining notes are on the crystal's structure and ground state.", "r²SCAN puts the magnetic metals Cr, Fe and Co too low in energy beside many of their compounds, so one that has been made can seem unstable, most of all where that element is among its competing phases.", "r²SCAN can give a metal moments that are too large, or that the real one lacks, and can choose the wrong order."], "caution": "The crystal's structure or ground state is in some doubt; see the notes after the results.", "structure": {"cell": {"a": 6.157}, "sites": [["Zr", "4a", 0, 0, 0], ["Co", "4c", 0.25, 0.25, 0.25], ["Sn", "4b", 0.5, 0.5, 0.5]], "relaxed_in": "r²SCAN", "starting_structure": "a calculated one from the Alexandria database"}, "values": {"mean_charges_e": {"Zr": 1.47, "Co": -1.0, "Sn": -0.47}, "mean_basin_volumes_Å3": {"Zr": 15.5, "Co": 17.6, "Sn": 25.3}}, "ground_state": {"method": "r²SCAN", "program": "our DFT code", "energy_above_hull_meV_per_atom": 38, "magnetic_order": "antiferromagnetic"}, "notes_on_the_results": {"notes": ["The remaining notes are on the crystal's structure and ground state.", "Another structure of this formula, a measured one (COD 1525309) in space group P-62m, lies 17 meV per atom below the crystal.", "In its magnetic order, a distortion strains the crystal by up to 0.2%, which is averaged out in the structure that is given."]}, "run_times": {"this_property": ["Our DFT code, r²SCAN single point with Bader charges (6 atoms, 2,048 k-points, spin-polarised): 63 s on 16 vCPUs (Intel Xeon)."]}}